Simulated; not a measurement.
{"material": "P6₃/mmc PtSb(10-10) on Pm-3m YPd₃(100)", "family": "joints between two conductors", "design": {"substrate": "YPd3", "film": "PtSb", "fit": 1}, "method": "One abrupt interface between two stoichiometric slabs in vacuum, at 0 K, with the film strained to the substrate. Indices are on the axes of each space group's standard setting. Each crystal was relaxed beforehand in r²SCAN+rVV10 in VASP. The learned potential PET-MAD ranked its faces and endings, and with D3 chose the arrangement, and but for magnetic metals and some other magnets set the film's thinning and inner displacements and each slab's far face, which DFT holds as they are. r²SCAN+rVV10 in our DFT code (PAW, 480 eV, dipole correction) relaxed up to 6 Å on each side of the interface, and the same atoms of each slab alone, for up to three pairs of endings. The values are those of the pair with the highest work of separation less the cost of its two cuts, which is the potential's less what the bare slabs gain in DFT.", "check_against_measurements": {"summary": "The works were compared with published values for 30 pairs. The 6 pairs of solid elements, whose values rest on estimated surface energies, were 0.27 J/m² off (root mean square), but the 24 of a metal on a carbide, nitride or boride, mostly measured as liquid drops and then raised by 28% (the median by which the solid metals' calculated surface energies exceed their liquids' measured surface tensions), were 1.3 J/m² too high on average, and their differences hardly beat predicting none (1.15 against 1.26 J/m²). The work functions of 41 faces, nearly all of elements, were 0.31 eV off, and 0.11 eV too low on average. Works between other compounds, and the distance, are unchecked. About a fifth of the library was added after this comparison: most of its magnets, ordered alloys and semimetals, every crystal of over 24 atoms, and those with Pr, Nd or a noble gas.", "properties": {"work of separation": {"bar": "missed, with an error in a change of 1.18 J/m², against a bar of 0.45 and 1.44 for predicting no change", "least_change_taken_as_resolved": "1.45 J/m²"}, "contact potential": {"bar": "missed, with an error in a change of 0.41 eV, against a bar of 0.30 and 0.82 for predicting no change", "least_change_taken_as_resolved": "0.45 eV"}}}, "warnings": ["Nothing tests how far the two crystals would react in time, or whether this interface could be grown. Other faces, endings or oxygen contents can give very different values."], "substrate": {"formula": "YPd3", "space_group": "Pm-3m", "lattice_lengths_A": [4.083, 4.083, 4.083], "face": "(100)", "cells_in_the_ending": 1, "outer_planes_before_relaxing": "Pd₂, YPd at 2.0 Å", "on_the_relaxed_bare_face": "each element's outermost atom lies at a depth of 0.0 Å for Pd and 2.0 Å for Y", "bare_work_function_eV": 4.82}, "film": {"formula": "PtSb", "space_group": "P6_3/mmc", "lattice_lengths_A": [4.16, 4.16, 5.52], "face": "(10-10)", "cells_in_the_ending": 1, "outer_planes_before_relaxing": "Sb, Pt₂ at 1.2 Å, Sb at 2.4 Å", "on_the_relaxed_bare_face": "each element's outermost atom lies at a depth of 0.0 Å for Sb and 1.2 Å for Pt", "note": "The lattice lengths are the unstrained crystal's, and the bare levels the strained film's.", "bare_work_function_eV": 4.61}, "fit": "3 cells of PtSb(10-10) on 4 of YPd₃(100), with [1-210] along [010], in 66.7 Å² and 96 atoms; the film is strained by −1.4% and −1.8% in the plane and +1.8% along its normal", "values": {"work_of_separation_J_per_m2": 2.41, "shortest_distance_across_A": 2.47, "contact_potential_eV": -0.22}, "standard_errors": {"work_of_separation_J_per_m2": 0.08, "contact_potential_eV": 0.58, "shortest_distance_across_A": 0.02}, "definitions": {"work_of_separation_J_per_m2": "The energy to part the interface into two relaxed slabs, with the film still strained.", "shortest_distance_across_A": "The shortest distance between an atom of the substrate and one of the film.", "contact_potential_eV": "The film's work function less the substrate's, on the bare faces that join.", "standard_errors": "Rough allowances for tied endings, a field in a slab, charge in r²SCAN's bands or a semimetal's gap on the k-mesh. They aren't statistical, and leave out the method's own error."}, "search": ["the learned potential PET-MAD, with D3's dispersion, relaxed 32 placings of 2 pairs of endings, and has a work of separation of 2.46 J/m² for this one", "YPd₃ ends, before relaxing and in one cell of its face, in Pd₂, YPd at 2.0 Å", "PtSb ends, before relaxing and in one cell of its face, in Sb, Pt₂ at 1.2 Å, Sb at 2.4 Å"], "other_endings": ["in the same DFT with YPd₃ ending in YPd, Pd₂ at 2.0 Å, which ranks 0.12 J/m² behind: contact potential +0.94 eV and work of separation 2.26 J/m², with a bare work function of 3.66 eV for YPd₃ and Sb–Pd nearest across (its joined cell's furthest atom, of Pt, moved 1.03 Å)", "another pair of endings ties with the first, in this ranking or in the potential's alone, so its values could have come first"], "bonding": "shortest distance across 2.47 Å (Sb–Pd, the film's atom first); contacts within 1.17 times their covalent radii and 0.7 Å of both atoms' shortest: Sb–Pd 18.0 per nm² at 2.47–2.83 Å, Pt–Pd 12.0 per nm² at 2.89–3.21 Å", "structure": {"cell_A": [[4.083, 0.0, 0.0], [0.0, 16.332, 0.0], [0.0, 0.0, 38.4]], "symbols": "Y Pd Pd Pd Y Pd Pd Pd Y Pd Pd Pd Y Pd Pd Pd Y Pd Pd Pd Y Pd Pd Pd Y Pd Pd Pd Y Pd Pd Pd Y Pd Pd Pd Y Pd Pd Pd Y Pd Pd Pd Y Pd Pd Pd Sb Pt Pt Sb Sb Pt Pt Sb Sb Pt Pt Sb Sb Pt Pt Sb Sb Pt Pt Sb Sb Pt Pt Sb Sb Pt Pt Sb Sb Pt Pt Sb Sb Pt Pt Sb Sb Pt Pt Sb Sb Pt Pt Sb Sb Pt Pt Sb", "substrate_atoms": 48, "positions_from_the_learned_potential_A": [[0.0, 0.0, 6.6], [2.04, 2.04, 6.84], [4.08, 2.04, 8.69], [2.04, 0.0, 8.69], [4.08, 16.33, 10.76], [2.04, 2.04, 10.75], [0.0, 2.04, 12.71], [2.04, 16.29, 12.75], [0.0, 0.04, 14.79], [2.04, 2.04, 14.61], [0.04, 2.05, 16.94], [2.07, 0.37, 16.77], [0.0, 4.09, 6.6], [2.04, 6.12, 6.84], [4.08, 6.13, 8.69], [2.04, 4.08, 8.69], [4.08, 4.08, 10.76], [2.04, 6.13, 10.75], [0.0, 6.14, 12.79], [2.04, 4.12, 12.74], [0.0, 4.05, 14.78], [2.04, 6.1, 14.83], [4.08, 6.05, 16.86], [2.07, 3.73, 16.76], [0.0, 8.17, 6.6], [2.04, 10.21, 6.84], [4.08, 10.21, 8.69], [2.04, 8.17, 8.69], [4.08, 8.17, 10.76], [2.04, 10.21, 10.75], [4.08, 10.21, 12.81], [2.04, 8.17, 12.81], [4.08, 8.15, 14.86], [2.04, 10.2, 14.85], [4.07, 10.21, 16.86], [2.04, 8.03, 17.0], [0.0, 12.25, 6.6], [2.04, 14.29, 6.84], [4.08, 14.29, 8.69], [2.04, 12.25, 8.69], [4.08, 12.25, 10.76], [2.04, 14.29, 10.75], [0.0, 14.28, 12.8], [2.04, 12.24, 12.81], [0.0, 12.26, 14.86], [2.05, 14.32, 14.83], [0.01, 14.36, 16.85], [2.05, 12.37, 16.99], [3.98, 2.05, 31.8], [1.93, 3.4, 30.54], [1.93, 0.69, 30.54], [3.98, 15.65, 29.43], [1.93, 2.05, 28.19], [3.98, 3.41, 26.98], [3.98, 0.68, 26.98], [1.94, 15.66, 25.75], [3.98, 2.05, 24.57], [1.91, 3.39, 23.26], [1.91, 0.72, 23.22], [3.95, 15.78, 22.04], [1.77, 2.03, 20.6], [3.77, 3.43, 19.49], [3.77, 0.65, 19.46], [2.04, 14.88, 18.43], [3.98, 12.93, 31.8], [1.93, 14.29, 30.54], [1.93, 11.58, 30.54], [3.98, 10.21, 29.43], [1.93, 12.93, 28.19], [3.98, 14.3, 26.98], [3.98, 11.57, 26.98], [1.94, 10.21, 25.75], [3.98, 12.94, 24.57], [1.94, 14.34, 23.38], [1.95, 11.58, 23.38], [4.01, 10.21, 22.14], [2.03, 12.87, 21.04], [0.01, 14.24, 19.91], [4.07, 11.56, 19.75], [2.02, 10.21, 18.54], [3.98, 7.49, 31.8], [1.93, 8.84, 30.54], [1.93, 6.13, 30.54], [3.98, 4.77, 29.43], [1.93, 7.49, 28.19], [3.98, 8.86, 26.98], [3.98, 6.13, 26.98], [1.94, 4.77, 25.75], [3.98, 7.49, 24.57], [1.95, 8.85, 23.38], [1.93, 6.1, 23.38], [3.95, 4.64, 22.05], [2.02, 7.55, 21.04], [4.05, 8.86, 19.74], [0.0, 6.18, 19.92], [2.04, 5.51, 18.45]], "relaxed_positions_A": [[0.0, 0.0, 6.6], [2.04, 2.04, 6.84], [4.08, 2.04, 8.69], [2.04, 0.0, 8.69], [4.08, 16.33, 10.76], [2.04, 2.04, 10.75], [0.01, 2.04, 12.73], [2.05, 16.31, 12.76], [0.04, 0.04, 14.81], [2.05, 2.04, 14.65], [0.17, 2.05, 17.06], [2.2, 0.39, 16.83], [0.0, 4.09, 6.6], [2.04, 6.12, 6.84], [4.08, 6.13, 8.69], [2.04, 4.08, 8.69], [4.08, 4.08, 10.76], [2.04, 6.13, 10.75], [0.01, 6.12, 12.79], [2.06, 4.11, 12.76], [0.04, 4.05, 14.8], [2.05, 6.09, 14.81], [4.09, 6.11, 16.81], [2.2, 3.7, 16.82], [0.0, 8.17, 6.6], [2.04, 10.21, 6.84], [4.08, 10.21, 8.69], [2.04, 8.17, 8.69], [4.08, 8.17, 10.76], [2.04, 10.21, 10.75], [4.08, 10.21, 12.79], [2.04, 8.16, 12.8], [4.09, 8.16, 14.82], [2.04, 10.21, 14.83], [4.06, 10.21, 16.84], [2.04, 8.07, 16.93], [0.0, 12.25, 6.6], [2.04, 14.29, 6.84], [4.08, 14.29, 8.69], [2.04, 12.25, 8.69], [4.08, 12.25, 10.76], [2.04, 14.29, 10.75], [0.01, 14.29, 12.79], [2.04, 12.25, 12.79], [0.0, 12.25, 14.81], [2.05, 14.32, 14.81], [-0.0, 14.3, 16.8], [2.04, 12.34, 16.92], [3.94, 2.05, 31.79], [1.89, 3.4, 30.54], [1.89, 0.69, 30.53], [3.94, 15.66, 29.42], [1.9, 2.05, 28.19], [3.94, 3.42, 26.97], [3.94, 0.69, 26.98], [1.9, 15.66, 25.74], [3.94, 2.05, 24.57], [1.86, 3.39, 23.26], [1.85, 0.73, 23.21], [3.9, 15.78, 22.02], [1.6, 2.04, 20.6], [3.58, 3.44, 19.52], [3.58, 0.65, 19.49], [2.03, 14.78, 18.34], [3.94, 12.94, 31.79], [1.89, 14.29, 30.54], [1.89, 11.58, 30.53], [3.94, 10.22, 29.42], [1.9, 12.94, 28.19], [3.94, 14.31, 26.97], [3.94, 11.58, 26.98], [1.9, 10.22, 25.74], [3.94, 12.94, 24.57], [1.9, 14.34, 23.36], [1.92, 11.58, 23.37], [3.98, 10.22, 22.12], [1.99, 12.88, 21.01], [-0.01, 14.27, 19.88], [4.03, 11.57, 19.75], [2.0, 10.21, 18.51], [3.94, 7.49, 31.79], [1.89, 8.85, 30.54], [1.89, 6.14, 30.53], [3.94, 4.77, 29.42], [1.9, 7.5, 28.19], [3.94, 8.86, 26.97], [3.94, 6.13, 26.98], [1.9, 4.78, 25.74], [3.94, 7.5, 24.57], [1.92, 8.85, 23.37], [1.9, 6.1, 23.35], [3.9, 4.64, 22.03], [2.0, 7.55, 21.01], [4.04, 8.85, 19.75], [-0.01, 6.15, 19.89], [2.03, 5.63, 18.36]], "largest_force_eV_per_A": 0.047}, "run_times": ["structure search with the learned potential PET-MAD and D3 (96 atoms): 229 s on 16 vCPUs (Intel Xeon).", "r²SCAN+rVV10 relaxation of a slab in our DFT code, 5 runs (48 to 96 atoms): 35 to 696 s each on 16 vCPUs (Intel Xeon).", "r²SCAN+rVV10 single point of a slab in our DFT code, 5 runs (48 to 96 atoms): 25 to 418 s each on 16 vCPUs (AMD EPYC, Intel Xeon)."]}